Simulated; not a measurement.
{"formula": "Gd4Zr3O12", "space_group": "P-1", "property": "core-level shift in X-ray photoemission", "of": {"line": "O 1s", "reference": "IrO₂, in space group 136"}, "method": {"name": "r²SCAN without spin–orbit coupling, with a core electron taken out of one atom in a supercell of 152 atoms, and the valence electrons relaxed (ΔSCF). Our own script subtracts the reference crystal's result", "program": "VASP 6.6.1, with our DFT code and pydefect 0.10.1 for a charged supercell's images", "known_error": "Our only tests on magnets were ten lines of Fe, Co, Ni, NiO, Co₃Sn₂S₂, CuBi₂O₄ and VN (to which r²SCAN gives moments), of which divalent Cu's lay 1.5 eV below the measured one, and the others from 0.7 below to 0.4 above, while in ionic oxides without moments most lines were about 1 eV too high."}, "notes": ["The spins were started in the crystal's antiferromagnetic order. The reference, IrO₂, is calculated with no moments allowed, so any shift includes what the moments themselves do.", "The hole leaves the supercell charged. The screening part includes a correction of +0.33 eV for its periodic images, with the electrons' permittivity of 4.7 to 4.9 that our DFT code gives in PBEsol.", "Counted from the valence band's top, as the known error's measurements of such crystals are too, a shift tells as much of that top as of the atom's charge. Counted from the Fermi level, as most spectra are, the line would lie higher by up to that top's real distance from the conduction band. The top is r²SCAN's, whose error differs between kinds of state, so a small shift between two crystals with unlike tops may be the functional's.", "The f states of Gd are treated as ordinary bands, without spin–orbit coupling or a correction for their correlation. If they lie at the valence band's top, the energy, which is counted from there, is less sure than usual.", "The sites of O are numbered as the structure lists them, and a value without a site is the mean over its atoms.", "A positive shift is a higher binding energy than the reference's. The initial-state part is from the level's depth in the ground state, and the screening part is positive where the hole is screened less well than in the reference. Satellites, vibrations and surfaces are left out.", "The level's depth is from the crystal's own cell, and the screening part from two runs of the supercell with the same settings, with the hole and without. There the hole's atom is a species of its own, and the others may have softer PAW files.", "The reference was calculated at its measured structure.", "The remaining notes are on the crystal's structure and ground state.", "The gap in r²SCAN is typically 20 to 30% too narrow, by our tests.", "r²SCAN can choose the wrong magnetic order, or give one to a crystal that really has none."], "caution": "The crystal's structure or ground state is in some doubt; see the notes after the results.", "values": {"binding_energy_from_the_valence_band_top_eV": 527.58, "binding_energy_shift_eV": -2.42, "initial_state_part_eV": -3.87, "screening_part_eV": 1.45, "binding_energy_from_the_valence_band_top_by_site_eV": {"O1": 527.4, "O2": 527.72, "O3": 527.77, "O4": 527.5, "O5": 527.51, "O6": 527.56}, "binding_energy_shift_by_site_eV": {"O1": -2.6, "O2": -2.28, "O3": -2.23, "O4": -2.5, "O5": -2.49, "O6": -2.44}, "initial_state_part_by_site_eV": {"O1": -3.99, "O2": -3.67, "O3": -3.73, "O4": -3.97, "O5": -3.98, "O6": -3.89}, "screening_part_by_site_eV": {"O1": 1.39, "O2": 1.39, "O3": 1.5, "O4": 1.47, "O5": 1.49, "O6": 1.45}, "counted_from": "the valence band's top", "reference_counted_from": "the Fermi level"}, "structure": {"cell": {"a": 6.37, "b": 6.435, "c": 6.637, "alpha": 99.89, "beta": 98.14, "gamma": 99.84}, "sites": [["Gd", "2i", 0.3005, 0.1345, 0.6091], ["Gd", "2i", 0.3849, 0.6997, 0.8665], ["Zr", "1a", 0, 0, 0], ["Zr", "2i", 0.1525, 0.601, 0.3321], ["O", "2i", 0.0153, 0.6805, 0.8766], ["O", "2i", 0.0785, 0.9069, 0.2991], ["O", "2i", 0.1688, 0.4316, 0.5743], ["O", "2i", 0.312, 0.0637, 0.9406], ["O", "2i", 0.4077, 0.8094, 0.5629], ["O", "2i", 0.4126, 0.5841, 0.1814]], "relaxed_in": "r²SCAN", "starting_structure": "a guess, made by putting other elements into another crystal's structure, and relaxing or resizing it with learned potentials"}, "ground_state": {"method": "r²SCAN", "program": "our DFT code", "energy_above_hull_meV_per_atom": 0, "magnetic_order": "antiferromagnetic", "kind_of_order_is_decided_in_this_method": false}, "notes_on_the_results": {"notes": ["The remaining notes are on the crystal's structure and ground state.", "Learned potentials relaxed some other structures of this formula and put them higher, and DFT didn't calculate them, so one may still be lower.", "The magnetic order is undecided, since the lowest states are too close to rank with confidence."]}, "run_times": {"this_property": ["Our DFT code, PBEsol DFPT permittivity and Born charges with their ground state (38 atoms, 24 k-points, further k-points of its own for the field's response, spin-polarised): 2.9 min on 16 vCPUs (AMD EPYC).", "pydefect, image-charge correction: 2 s on 4 vCPUs (AMD EPYC).", "Its runs, timed or not, include those on its reference."]}}